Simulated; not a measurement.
{"formula": "MgSiP2", "space_group": "I-42d", "property": "surface energy and band edges", "of": {"face": "(0 0 1)", "terminations": ["2 P, with MgSi at 1.27 Å beneath it as cut", "MgSi, with 2 P at 1.27 Å beneath it as cut"]}, "method": {"name": "r²SCAN on a slab", "program": "dft"}, "notes": ["The cut breaks 6.1 Mg–P (2.54 Å) and 6.1 Si–P (2.25 Å) bonds per nm², for the two new faces together.", "The slab's two sides differ, so its energy and stress are their means, and any pair of numbers is in the order of the terminations.", "The slab is bare and stoichiometric. A learned potential (PET-OMat) chose its cut.", "The remaining notes are on the crystal's structure and ground state.", "The gap in r²SCAN is typically 20 to 30% too narrow, by our tests."], "caution": "Some of these results are doubtful; see the notes after them.", "structure": {"cell": {"a": 5.721, "c": 10.195}, "sites": [["Mg", "4a", 0, 0, 0], ["Si", "4b", 0, 0, 0.5], ["P", "8d", 0.2927, 0.25, 0.125]], "relaxed_in": "r²SCAN", "starting_structure": "a calculated one from the Open Quantum Materials Database", "slab": {"atoms": 32, "thickness_A": 20.4, "surface_cell": {"a": 5.72, "b": 5.72, "gamma": 90.0}}}, "values": {"mean_surface_energy_J_per_m2": null, "ionisation_energy_eV": null, "electron_affinity_eV": null}, "ground_state": {"method": "r²SCAN", "program": "dft", "energy_above_hull_meV_per_atom": 0, "magnetic_order": "none"}, "notes_on_the_results": {"notes": ["As cut, the slab has an electric field inside, from a polar cut or from charge that passes between its sides, and it wasn't relaxed. Another termination of this face needn't have one. Such a field tilts a slab's levels, and makes its energy depend on its thickness. So its figures are unreliable, and none is given as a value."], "on_the_method": {"known_error": "None applies, since it gives no value."}}, "run_times": {"this_property": ["The learned potential PET-OMat, first guess at the structure, which DFT may not use (8 atoms): 16 s on 4 vCPUs (AMD EPYC).", "The learned potential PET-OMat, screening and relaxations of candidate slabs, 3 runs (at most 128 atoms): from 61 s (1 face) to 6.4 min (13 faces) on 16 vCPUs (AMD EPYC), summing to 8.9 min.", "r²SCAN relaxation in a fixed cell, 7 runs (cell with vacuum): from 21 s (24 atoms, 9 k-points, 4 steps) to 14 min (80 atoms, 12 k-points, 5 steps) on 16 vCPUs, summing to 26 min.", "r²SCAN single point, 11 runs: from 5 s (8 atoms, 80 k-points) to 44 s (8 atoms, 1,170 k-points) on 4 vCPUs (AMD EPYC), summing to 3.8 min.", "r²SCAN single point, 15 runs: from 14 s (48 atoms, 6 k-points, cell with vacuum) to 8.1 min (80 atoms, 54 k-points, cell with vacuum) on 16 vCPUs, summing to 23 min.", "r²SCAN single point with band energies, 3 runs (cell with vacuum): from 50 s (40 atoms, 16 k-points, bands at 20 k-points) to 5.0 min (80 atoms, 15 k-points, bands at 17 k-points) on 16 vCPUs, summing to 10 min.", "r²SCAN single point with band energies (8 atoms, 75 k-points, bands at 1 k-point): 4 s on 4 vCPUs (AMD EPYC).", "HSE06 single point with band energies (8 atoms, 75 k-points, bands at 3 k-points): 37 s on 16 vCPUs (Intel Xeon).", "HSE06 single point, 3 runs (cell with vacuum): from 59 s (24 atoms, 4 k-points) to 6.7 min (48 atoms, 6 k-points) on 16 vCPUs (AMD EPYC), summing to 11 min.", "Together these used 22 vCPU-hours.", "These runs were for 6 cuts of its faces together."]}}